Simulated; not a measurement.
{"subject": "A step of wet etching: the Al–O bond of Al(OH)₂(H₂O)–OAl(OH)₂(H₂O), attacked in water by Cl⁻, with 3 further water molecules", "context": "The cluster is a free molecule that stands for one site of Al₂O₃, with no lattice to hold it. A metal starts with at most four neighbours here, fewer than it has in many solids, and so may react far more easily than its film. Its levels include its uptake of water, which is taken to be fast, so they aren't like for like with a nonmetal's. It can take up only the case's own few waters, which it shares with any second metal, so it may still have too few. The etchant is met in chloride baths. Clusters and etchants are crossed systematically, so this needn't be a workable etch, and one step's rate isn't a film's etch rate.", "cluster_smiles": "[OH][Al]([OH])(<-[OH2])[O:2][Al:1]([OH])([OH])<-[OH2]", "etchant_smiles": "[Cl-:3]", "numbered_atoms": "1 is the centre, 2 leaves it, and 3 or an atom like it attacks. Protons on N, O, S and halogens are free to move, so the names are of the starting forms.", "total_charge": -1, "method": {"search": "A learned potential (OrbMol-v2), with a correction for the solvent that we fitted to DFT, searched at random for the complexes, intermediates and saddles, with protons passing directly or by way of the other molecules. It kept only paths on which the named etchant breaks the named bond, though a water may bind the centre too, and which leave the cluster's other bonds whole. So an attack by another of the molecules, on another bond or on a capping group may be faster. It also left out structures with a further bridge to a metal, which can be much lower. Most of that search ran on a quicker network that we taught to copy the potential, which then refined the lowest. A second search tried more of the waters on each metal, and other ways of sharing them and their protons, at the minima and saddles of the likelier paths, and a third did so again at those that then seemed to decide the barrier. DFT converged those that seemed clearly lower, and ωB97M-V chose among them. B3LYP-D4 binds each of a metal's ligands about 10 kJ/mol more weakly than ωB97M-V. That, and its liking for H₃O⁺, were then allowed for in choosing those forms, the paths and the side wells. All structures are closed shells, so no path by way of radicals, or of the solid's own electrons and holes, was searched.", "structures_and_vibrations": "B3LYP-D4 in PySCF, in a C-PCM continuum of water with SMD's radii (but at least 2 Å for metals), then converged the lowest candidates, followed each saddle downhill to both its ends by relaxations in short steps, and gave the vibrations, by differences of its forces. Its basis is def2-SVP on H to F, and def2-TZVP on heavier atoms without the main groups' f functions, with diffuse functions on N, chalcogens and halogens. Every structure, vibration and energy here is from DFT or beyond. ", "energies": "Final energies are single points by PySCF, in the def2-TZVPD basis with density fitting, in SMD's continuum of water at 25 °C, with SMD18's radii for Br and I and at least 2 Å for each metal. Elements past Kr have def2's scalar-relativistic core potentials, and there is no other relativity, no spin–orbit coupling and no counterpoise correction. The second continuum is C-PCM, with 1.2 times the van der Waals radii (1.32 Å for H, and at least 2.4 Å for metals) and no surface tensions. The values in a vacuum are on the same structures. There most ions with two or more negative charges don't bind their last electrons, which only the basis holds in. CCSD(T) is a composite estimate of its basis limit in a vacuum, with ωB97M-V's solvation energy added: Hartree–Fock in quadruple zeta, MP2's correlation extrapolated from triple and quadruple zeta (both by PySCF), and Psi4's DLPNO-CCSD(T) less its local MP2 in triple zeta, with its normal cut-offs, but for a tight one on pairs and looser ones on triples. The bases are jun-cc-pV(n+d)Z for H, B to F and Al to Cl, cc-pwCVnZ for the d block, and aug-cc-pwCVnZ less its highest diffuse shell for the heavier p block, with core potentials from Cu on. The d block's outer cores and the heavier p block's d shells are correlated, and other cores are frozen. On 14 small reactions of ours, the local approximation was 0.014 eV (0.6% of their mean size) from canonical CCSD(T) on average, and at most 0.04 eV (3%), and bound every complex a little too weakly.", "charges_and_bond_orders": "Charges, Wiberg's bond orders (both in intrinsic atomic orbitals) and frontier levels are ωB97M-V's in SMD. Atoms are numbered by their lines in that point's own structure, and angles are in degrees.", "free_energies": "A free energy adds to each method's energy the zero-point and thermal terms of a rigid rotor and harmonic oscillator, with Grimme's free-rotor entropy for soft modes, at 1 mol/L. Each state is the lowest arrangement that was found for it, with no symmetry number or entropy of conformers, so values are for one bond. Changes of conformer and of hydrogen bonds, the moves of protons away from an intermediate's centre or within the reactants' and products' complexes, and a metal's uptake of water are all taken to be fast.", "barriers_and_rates": "The barrier is the largest rise in free energy along the path, from the separate reactants, their complex, or any intermediate that is reached before that rise's top. B3LYP-D4, with estimated thermal terms, judges which minima off the path are so reached. But where such a minimum seemed deep enough to raise the barrier, and its way in lay within about 30 kJ/mol of that top, ωB97M-V at 25 °C settles it for all methods. Every method's barrier is along the path that is lowest by ωB97M-V, which needn't be its own lowest. Rates are Eyring's, with no tunnelling or recrossing. The continuum is that of pure water at 25 °C at every temperature, which is a rough stand-in for a hot or concentrated bath, and its own entropy is counted in the energy. Bringing molecules together costs a gas's entropy here, so a barrier from the separate reactants probably grows too fast with temperature, by roughly 15 kJ/mol in 100 K, and these rates give no reliable activation energy."}, "known_errors": "These calculations missed their check against measurements, in every method. On 31 measured rates of molecules in water, ωB97M-V's barriers are 13 kJ/mol (17%) off on average, which is over a hundredfold in rate. It orders 49 of 53 clearly different pairs of molecules' rates rightly, but its differences are about as far off as the measured ones are large. Against 19 etch rates of Si, Ge and their compounds, each taken as one site's barrier, it's 27 kJ/mol (30%) off, and orders only 16 of 21 clear pairs rightly, so it doesn't predict selectivities. Its 22 activation energies are 30 kJ/mol (51%) too low on average. No molecule tested an oxidation, fluoride's attack on Si, or any bond of Si or Ge but Si–O, and nothing tested HfO₂, ZrO₂, a low-k film or any III–V compound but AlN. For metals, ωB97M-V's barriers are 15 kJ/mol (29%) too low on average for eight exchanges on dissolved Al and Ga. Against nine etch rates of metals' oxides they are 44 (54%) too low, and order only 8 of 14 clear pairs rightly. In our own tests, three new searches in place of the one, with an earlier and less thorough way of following them up, moved 102 barriers by 4 kJ/mol (6%) on average, 13 of them by over 10, and by at most 26. Converging and vibrating the structures again in a triple-zeta basis on every atom moved 21 smaller cases' barriers by 1.2 kJ/mol (1.4%) on average, and by at most 4. The forces leave out the grid's response. Adding it, on a finer grid, moved 34 structures' free energies by 0.3 kJ/mol on average (0.4% of a typical barrier), and by at most 3.", "separate_reactants": {"about": "The zero of every level is the cluster alone at 1 mol/L, and the etchant together with its waters at 1 mol/L, each in the continuum. The cluster's form has OH(Al) and OH(Al)(Al) in place of the named form's O(Al)(Al) and OH₂(Al), since none was found that is clearly lower by ωB97M-V. Its metal has taken up no more water there, so the other levels include any that it then binds. The etchant's waters are arranged as in a further search, for forms with fewer hydrogen bonds, whose softer vibrations lower the free energy. ", "cluster": {"centre": "Al6", "centre's_charge": 1.58, "centre's_neighbours": [{"atoms": "Al6–O5", "group": "OH(Al), which leaves", "length_ang": 1.843, "bond_order": 0.41, "charge": -0.9, "hydrogen_bonds_accepted": 0}, {"atoms": "Al6–O7", "group": "OH", "length_ang": 1.738, "bond_order": 0.66, "charge": -0.99, "hydrogen_bonds_accepted": 0, "angle_from_the_leaving_atom": 109}, {"atoms": "Al6–O8", "group": "OH", "length_ang": 1.74, "bond_order": 0.66, "charge": -0.99, "hydrogen_bonds_accepted": 0, "angle_from_the_leaving_atom": 112}, {"atoms": "Al6–O9", "group": "OH", "length_ang": 1.78, "bond_order": 0.53, "charge": -0.9, "hydrogen_bonds_accepted": 1, "angle_from_the_leaving_atom": 97}], "highest_filled_eV": -10.886, "lowest_empty_eV": 0.419}, "etchant_with_its_waters": {"molecules": "Cl⁻ + 3 H₂O", "highest_filled_eV": -9.739, "imaginary_modes_counted_as_real_per_cm": ["16i"]}}, "mechanism": "binding first: the metal takes a new group, beside its waters or in place of one, and the bond breaks afterwards", "lowest_path_found": [{"point": "the reactants' complex", "molecules": "Al₂H₈O₇ + Cl⁻ + 3 H₂O", "free_energy_at_25_C_kJ_per_mol": {"ωB97M-V": 3.6, "PBE0-D3(BJ)": -5.2, "r²SCAN-D4": -9.1, "LC-ωPBE-D3(BJ)": 6.5, "ωB97M-V in C-PCM": -11.7}, "energy_without_thermal_terms_by_ωB97M-V_kJ_per_mol": -84.6, "centre": "Al6", "centre's_charge": 1.56, "centre's_neighbours": [{"atoms": "Al6–O5", "group": "OH(Al), which leaves", "length_ang": 1.801, "bond_order": 0.46, "charge": -0.93, "hydrogen_bonds_accepted": 0}, {"atoms": "Al6–O7", "group": "OH", "length_ang": 1.734, "bond_order": 0.67, "charge": -1.0, "hydrogen_bonds_accepted": 0, "angle_from_the_leaving_atom": 110}, {"atoms": "Al6–O8", "group": "OH", "length_ang": 1.734, "bond_order": 0.67, "charge": -0.98, "hydrogen_bonds_accepted": 0, "angle_from_the_leaving_atom": 108}, {"atoms": "Al6–O9", "group": "OH₂", "length_ang": 1.836, "bond_order": 0.42, "charge": -0.77, "hydrogen_bonds_accepted": 0, "angle_from_the_leaving_atom": 105}]}, {"point": "saddle 1", "what": "Between the two ends of its descents, Al6–Cl10 forms.", "unstable_mode_per_cm": "60i", "that_mode_mostly_changes": ["Al6–Cl10"], "free_energy_at_25_C_kJ_per_mol": {"ωB97M-V": 18.6, "PBE0-D3(BJ)": 17.5, "r²SCAN-D4": 10.8, "LC-ωPBE-D3(BJ)": 25.0, "ωB97M-V in C-PCM": -3.2}, "energy_without_thermal_terms_by_ωB97M-V_kJ_per_mol": -68.8, "centre": "Al6", "centre's_charge": 1.43, "centre's_neighbours": [{"atoms": "Al6–O5", "group": "OH(Al), which leaves", "length_ang": 1.852, "bond_order": 0.41, "charge": -0.91, "hydrogen_bonds_accepted": 0}, {"atoms": "Al6–O7", "group": "OH₂", "length_ang": 1.839, "bond_order": 0.43, "charge": -0.76, "hydrogen_bonds_accepted": 0, "angle_from_the_leaving_atom": 93}, {"atoms": "Al6–O8", "group": "OH", "length_ang": 1.75, "bond_order": 0.64, "charge": -0.99, "hydrogen_bonds_accepted": 0, "angle_from_the_leaving_atom": 98}, {"atoms": "Al6–O9", "group": "OH", "length_ang": 1.76, "bond_order": 0.6, "charge": -0.95, "hydrogen_bonds_accepted": 1, "angle_from_the_leaving_atom": 98}, {"atoms": "Al6–Cl10", "group": "Cl", "length_ang": 2.803, "bond_order": 0.33, "charge": -0.69, "hydrogen_bonds_accepted": 1, "angle_from_the_leaving_atom": 178}]}, {"point": "intermediate 1", "what": "an intermediate with the bond whole, and a new group other than water on the metal", "molecules": "Al₂H₈O₇Cl⁻ + 3 H₂O", "free_energy_at_25_C_kJ_per_mol": {"ωB97M-V": 9.9, "PBE0-D3(BJ)": 10.5, "r²SCAN-D4": 4.1, "LC-ωPBE-D3(BJ)": 14.9, "ωB97M-V in C-PCM": -7.9}, "energy_without_thermal_terms_by_ωB97M-V_kJ_per_mol": -85.8, "centre": "Al6", "centre's_charge": 1.38, "centre's_neighbours": [{"atoms": "Al6–O5", "group": "OH(Al), which leaves", "length_ang": 1.85, "bond_order": 0.41, "charge": -0.89, "hydrogen_bonds_accepted": 0}, {"atoms": "Al6–O7", "group": "OH", "length_ang": 1.771, "bond_order": 0.59, "charge": -0.95, "hydrogen_bonds_accepted": 1, "angle_from_the_leaving_atom": 116}, {"atoms": "Al6–O8", "group": "OH₂", "length_ang": 1.937, "bond_order": 0.35, "charge": -0.74, "hydrogen_bonds_accepted": 0, "angle_from_the_leaving_atom": 91}, {"atoms": "Al6–O9", "group": "OH", "length_ang": 1.773, "bond_order": 0.59, "charge": -0.95, "hydrogen_bonds_accepted": 1, "angle_from_the_leaving_atom": 115}, {"atoms": "Al6–Cl10", "group": "Cl", "length_ang": 2.44, "bond_order": 0.53, "charge": -0.62, "hydrogen_bonds_accepted": 0, "angle_from_the_leaving_atom": 86}]}, {"point": "saddle 2", "what": "Between the two ends of its descents, Al6–O5 breaks.", "unstable_mode_per_cm": "105i", "that_mode_mostly_changes": ["O5–Al6"], "free_energy_at_25_C_kJ_per_mol": {"ωB97M-V": 45.7, "PBE0-D3(BJ)": 42.3, "r²SCAN-D4": 36.4, "LC-ωPBE-D3(BJ)": 48.6, "ωB97M-V in C-PCM": 25.7}, "energy_without_thermal_terms_by_ωB97M-V_kJ_per_mol": -44.0, "centre": "Al6", "centre's_charge": 1.34, "centre's_neighbours": [{"atoms": "Al6–O5", "group": "OH(Al), which leaves", "length_ang": 2.603, "bond_order": 0.14, "charge": -0.94, "hydrogen_bonds_accepted": 0}, {"atoms": "Al6–O7", "group": "OH", "length_ang": 1.765, "bond_order": 0.58, "charge": -0.95, "hydrogen_bonds_accepted": 1, "angle_from_the_leaving_atom": 83}, {"atoms": "Al6–O8", "group": "OH", "length_ang": 1.758, "bond_order": 0.62, "charge": -0.99, "hydrogen_bonds_accepted": 0, "angle_from_the_leaving_atom": 80}, {"atoms": "Al6–O9", "group": "OH", "length_ang": 1.792, "bond_order": 0.53, "charge": -0.91, "hydrogen_bonds_accepted": 1, "angle_from_the_leaving_atom": 79}, {"atoms": "Al6–Cl10", "group": "Cl", "length_ang": 2.259, "bond_order": 0.68, "charge": -0.55, "hydrogen_bonds_accepted": 0, "angle_from_the_leaving_atom": 177}]}, {"point": "the products' complex", "molecules": "AlH₆O₄Cl + AlH₄O₄⁻ + 2 H₂O", "free_energy_at_25_C_kJ_per_mol": {"ωB97M-V": 21.5, "PBE0-D3(BJ)": 19.3, "r²SCAN-D4": 12.3, "LC-ωPBE-D3(BJ)": 24.6, "ωB97M-V in C-PCM": 4.7}, "energy_without_thermal_terms_by_ωB97M-V_kJ_per_mol": -66.1, "centre": "Al6", "centre's_charge": 1.38, "centre's_neighbours": [{"atoms": "Al6–O5", "group": "OH(Al), which leaves", "length_ang": 4.015, "bond_order": 0, "charge": -0.91, "hydrogen_bonds_accepted": 2}, {"atoms": "Al6–O7", "group": "OH", "length_ang": 1.774, "bond_order": 0.57, "charge": -0.96, "hydrogen_bonds_accepted": 1}, {"atoms": "Al6–O8", "group": "OH₂", "length_ang": 1.917, "bond_order": 0.36, "charge": -0.75, "hydrogen_bonds_accepted": 0}, {"atoms": "Al6–O9", "group": "OH", "length_ang": 1.765, "bond_order": 0.62, "charge": -1.0, "hydrogen_bonds_accepted": 0}, {"atoms": "Al6–Cl10", "group": "Cl", "length_ang": 2.423, "bond_order": 0.54, "charge": -0.62, "hydrogen_bonds_accepted": 0}, {"atoms": "Al6–O13", "group": "OH₂", "length_ang": 1.864, "bond_order": 0.41, "charge": -0.74, "hydrogen_bonds_accepted": 0}]}], "barrier": {"at_25_C_kJ_per_mol": {"ωB97M-V": 45.7, "PBE0-D3(BJ)": 47.5, "r²SCAN-D4": 45.6, "LC-ωPBE-D3(BJ)": 48.6, "ωB97M-V in C-PCM": 37.4}, "range_over_the_methods_kJ_per_mol": 11.2, "that_range_as_percent_of_ωB97M-V's_barrier": 25, "by_ωB97M-V_it_runs": "from the separate reactants to saddle 2", "its_parts_by_ωB97M-V_kJ_per_mol": {"energy_in_a_vacuum": -172.1, "the_continuum": 128.1, "zero_point_energy": 21.4, "thermal_enthalpy": -10.1, "minus_T_times_entropy": 78.3}, "the_same_rise_by_the_structures'_B3LYP-D4_kJ_per_mol": 41.8}, "rates": [{"celsius": 25, "barrier_by_ωB97M-V_kJ_per_mol": 45.7, "log10_of_the_rate_per_second_with_1_mol_per_L_of_etchant": {"ωB97M-V": 4.8, "PBE0-D3(BJ)": 4.5, "r²SCAN-D4": 4.8, "LC-ωPBE-D3(BJ)": 4.3, "ωB97M-V in C-PCM": 6.2}}, {"celsius": 80, "barrier_by_ωB97M-V_kJ_per_mol": 59.6, "log10_of_the_rate_per_second_with_1_mol_per_L_of_etchant": {"ωB97M-V": 4.0, "PBE0-D3(BJ)": 4.5, "r²SCAN-D4": 5.4, "LC-ωPBE-D3(BJ)": 3.6, "ωB97M-V in C-PCM": 7.0}}], "net_reaction": {"about": "That bond's reaction with the neutral reagent, between separate molecules in the continuum with no explicit water, each at 1 mol/L but for water, which is pure. The form of [OH][Al]([OH])(<-[OH2])[O][Al]([OH])([OH])<-[OH2] that is used has OH(Al) and OH(Al)(Al) in place of the named form's O(Al)(Al) and OH₂(Al), since none was found that is clearly lower by ωB97M-V. Against eight measured equilibria, ωB97M-V's net reactions are 28 kJ/mol (109%) too favourable for the four in which HF replaces a borate's OH, and 6 (47%) off on average for the rest.", "smiles": "Cl + [OH][Al]([OH])(<-[OH2])[O][Al]([OH])([OH])<-[OH2] >> [OH][Al]([OH])(<-[OH2])[Cl] + [OH][Al]([OH])([OH])<-[OH2]", "free_energy_at_25_C_kJ_per_mol": {"ωB97M-V": -2.1, "PBE0-D3(BJ)": 1.4, "r²SCAN-D4": 5.1, "LC-ωPBE-D3(BJ)": 1.3, "CCSD(T)": -3.4, "ωB97M-V in C-PCM": 12.3}, "energy_without_thermal_terms_by_ωB97M-V_kJ_per_mol": 8.5}, "other_saddles_or_held_points": {"about": "These are the structures' own B3LYP-D4 energies, with no thermal terms, above the reactants' complex. None is on the paths above.", "list": [{"between": ["the reactants' complex", "the products' complex"], "is_a_saddle": true, "energy_kJ_per_mol": 72.0, "changing_bonds_ang": ["O–Al 2.48"]}]}, "starts_in_the_search": 11316, "series": ["M(OH)₂(H₂O)–OM(OH)₂(H₂O), in which what changes is the element M", "Al(OH)₂(H₂O)–OAl(OH)₂(H₂O) with each etchant"], "structures_ang": {"the separate cluster": ["O 0.049 1.513 2.774", "Al 0.644 0.962 1.247", "O 1.900 2.035 0.735", "O 1.195 -0.788 1.272", "O -0.693 0.722 0.037", "Al -0.977 -0.508 -1.306", "O -2.682 -0.808 -1.462", "O -0.432 0.077 -2.851", "O -0.001 -1.826 -0.615", "H -0.659 1.019 3.208", "H 2.317 1.891 -0.125", "H 0.782 -1.362 0.474", "H 2.133 -1.009 1.392", "H -3.151 -1.209 -0.719", "H 0.498 0.324 -2.942", "H -1.387 1.401 0.088", "H 0.463 -2.435 -1.207"], "the reactants' complex": ["O -3.395 -0.027 -0.489", "Al -1.844 0.236 0.275", "O -1.213 1.876 0.178", "O -1.924 -0.285 1.954", "O -0.568 -0.738 -0.575", "Al 0.992 -1.430 0.003", "O 2.097 -1.603 -1.322", "O 0.629 -2.869 0.899", "O 1.664 -0.161 1.145", "Cl 2.272 1.196 -2.963", "O 0.312 -0.031 3.349", "O 1.447 2.113 -0.045", "O -0.534 -0.124 -3.128", "H -3.489 0.209 -1.421", "H -1.739 2.609 0.522", "H -2.356 -1.128 2.147", "H -0.573 -0.573 -1.570", "H 2.252 -0.802 -1.861", "H 1.347 -3.333 1.349", "H 1.201 -0.078 2.048", "H 1.663 0.774 0.724", "H 0.322 0.843 3.770", "H -0.580 -0.104 2.896", "H 0.450 2.118 -0.015", "H 1.682 1.892 -0.977", "H 0.352 0.314 -3.180", "H -0.466 -0.894 -3.714"], "saddle 1": ["O -0.499 -0.752 -2.401", "Al -0.550 -1.863 -1.016", "O 0.049 -3.467 -1.356", "O -2.129 -1.955 -0.257", "O 0.471 -0.974 0.184", "Al 0.865 0.819 0.431", "O 0.764 1.187 -1.368", "O 2.468 0.616 1.104", "O -0.549 1.252 1.384", "Cl 1.447 3.547 0.700", "O -2.119 -0.807 2.231", "O 0.238 -2.146 2.595", "O 0.255 3.667 -2.125", "H -0.206 -1.092 -3.258", "H 0.889 -3.550 -1.827", "H -2.815 -2.522 -0.632", "H 0.270 0.471 -1.918", "H 0.559 2.096 -1.737", "H 2.894 1.452 1.341", "H 0.508 -1.448 1.061", "H -0.581 2.177 1.665", "H -1.621 0.013 1.985", "H -2.246 -1.257 1.360", "H -0.650 -1.707 2.645", "H 0.776 -1.707 3.272", "H 0.648 3.943 -1.262", "H 0.863 4.007 -2.801"], "intermediate 1": ["O -0.710 0.427 -2.015", "Al -1.811 0.409 -0.629", "O -3.193 1.464 -0.756", "O -2.295 -1.183 -0.077", "O -0.671 0.988 0.663", "Al 1.116 0.721 1.059", "O 1.493 -0.689 2.063", "O 1.330 -0.352 -0.539", "O 2.232 1.922 0.383", "Cl 0.721 2.106 3.029", "O 0.992 2.692 -2.008", "O 1.261 -3.021 -0.385", "O -0.541 -2.512 1.575", "H -0.963 -0.009 -2.840", "H -3.064 2.331 -1.163", "H -2.877 -1.726 -0.625", "H 0.687 -0.124 -1.269", "H 1.539 -0.489 3.007", "H 1.332 -1.350 -0.475", "H -1.072 1.542 1.353", "H 2.348 2.702 0.943", "H 0.353 1.953 -2.101", "H 1.472 2.474 -1.174", "H 0.546 -3.025 0.305", "H 0.854 -3.396 -1.181", "H -1.199 -2.028 1.016", "H 0.122 -1.830 1.842"], "saddle 2": ["O -1.510 -1.956 -2.712", "Al -0.966 -0.805 -1.529", "O -1.682 -1.113 0.048", "O 0.848 -0.908 -1.283", "O -1.151 0.914 -1.856", "Al 0.088 2.419 -0.132", "O -0.873 1.502 1.031", "O -0.695 3.646 -1.118", "O 1.456 1.507 -0.845", "Cl 1.225 3.764 1.283", "O 1.871 -2.534 0.489", "O 0.421 0.512 3.152", "O -0.179 -2.005 2.133", "H -1.206 -1.865 -3.625", "H -2.625 -1.318 0.101", "H 1.263 -1.569 -0.643", "H 1.215 0.040 -1.080", "H -1.292 0.672 0.733", "H -1.314 3.284 -1.766", "H -0.866 1.228 -2.724", "H 2.322 1.691 -0.458", "H 1.151 -2.428 1.173", "H 1.854 -3.469 0.235", "H 1.364 0.711 3.051", "H -0.020 0.951 2.369", "H -0.775 -1.712 1.397", "H 0.076 -1.162 2.576"], "the products' complex": ["O -1.198 -1.139 -2.613", "Al -0.646 -1.991 -1.161", "O -1.570 -1.308 0.196", "O -0.738 -3.734 -1.316", "O 1.006 -1.548 -0.681", "Al 0.489 1.849 1.396", "O 1.961 1.161 2.108", "O 0.913 1.064 -0.301", "O 0.372 3.428 0.617", "Cl -0.244 2.730 3.531", "O 1.802 -1.599 1.973", "O -0.742 1.487 -2.334", "O -1.040 0.784 1.463", "H -0.950 -1.506 -3.473", "H -1.241 -0.090 0.917", "H -1.498 -4.106 -1.783", "H 1.032 0.071 -0.390", "H 2.079 1.384 3.041", "H 0.321 1.316 -1.068", "H 1.734 -1.811 -1.260", "H 0.103 4.142 1.210", "H 1.885 -0.621 2.080", "H 1.503 -1.690 1.040", "H -2.531 -1.418 0.185", "H -0.321 1.840 -3.132", "H -1.553 0.779 2.286", "H -0.927 0.525 -2.532"]}, "run_times": ["search by a learned potential (OrbMol-v2) plus a model of solvation (27 atoms): 549 s on 32 vCPUs (AMD EPYC).", "convergence of saddles, with the descents to their ends, by B3LYP-D4 in C-PCM water, in PySCF, 6 runs (27 atoms): 465 to 1,525 s each on 16 vCPUs (AMD EPYC, Intel Xeon).", "relaxation of the lowest candidates by B3LYP-D4 in C-PCM water, in PySCF, 5 runs (27 atoms): 184 to 513 s each on 16 vCPUs (AMD EPYC, Intel Xeon).", "search by a learned potential (OrbMol-v2) plus a model of solvation, 7 runs (10 to 27 atoms): 77 to 1,123 s each on 16 vCPUs (AMD EPYC, Intel Xeon).", "vibrations by B3LYP-D4 in C-PCM water, in PySCF, 8 runs (27 atoms): 499 to 973 s each on 32 vCPUs (AMD EPYC, Intel Xeon).", "def2-TZVPD single points in PySCF, in four functionals in SMD water, and in ωB97M-V also in C-PCM and a vacuum, 10 runs (27 atoms): 557 to 992 s each on 8 vCPUs (AMD EPYC, Intel Xeon).", "relaxation of the lowest candidates by B3LYP-D4 in C-PCM water, in PySCF, 2 runs (17 atoms): 181 to 202 s each on 8 vCPUs (AMD EPYC, Intel Xeon).", "vibrations by B3LYP-D4 in C-PCM water, in PySCF, 2 runs (17 atoms): 223 to 370 s each on 16 vCPUs (AMD EPYC).", "def2-TZVPD single points in PySCF, in four functionals in SMD water, and in ωB97M-V also in C-PCM and a vacuum, 6 runs (2 to 17 atoms): 9 to 396 s each on 4 vCPUs (AMD EPYC, Intel Xeon).", "relaxation of the lowest candidates by B3LYP-D4 in C-PCM water, in PySCF, 4 runs (2 to 10 atoms): 16 to 145 s each on 4 vCPUs (AMD EPYC).", "vibrations by B3LYP-D4 in C-PCM water, in PySCF, 4 runs (2 to 10 atoms): 7 to 184 s each on 4 vCPUs (AMD EPYC).", "search by a learned potential (OrbMol-v2) plus a model of solvation, 3 runs (2 to 10 atoms): 9 to 286 s each on 4 vCPUs (AMD EPYC)."]}